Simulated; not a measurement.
{"title": "Solution and diffusion of O in amorphous Ti₆₀Ni₄₀", "host": "amorphous Ti₆₀Ni₄₀", "guest": "O", "method": "Plane-wave PAW DFT in VASP 6.6.1, as means over periodic cells of 100 to 120 atoms that learned potentials quenched. The learned potential PET-MAD-S 1.6 mapped the guest's sites and hops. r²SCAN chose among them, and relaxed the lowest site and the highest saddle. PBEsol and RPBE are single points on those structures, scaled to their own volumes of the host, and may themselves prefer others. The searches, relaxations and vibrations used 400 eV, the k-point (¼, ¼, ¼), Gaussian smearing of 0.15 eV and, for most elements, cheaper PAW files. The final single points used 500 eV, a shifted 2×2×2 mesh and smearing of 0.1 eV, extrapolated to none, with the files O_GW_new, Ti_sv, Ni. Atoms were moved without spin. r²SCAN's final run was repeated from starting moments for the glass alone, and for another structure if that or a rough test of its own gained over 0.01 eV. The lower counts, and the other methods have no spin. r²SCAN favours moments, so a few μB in a cell needn't mean that the real glass is magnetic. The potential's own forces on the glass alone were subtracted from it, and we added weak springs against the glass's rearrangements, which it puts too low. Sites and tops were ranked by DFT's single points, less the potential's estimate of their further relaxation, and it also chose the steps of DFT's relaxations. The highest saddle was converged on DFT's forces, has a negative curvature along its mode, and was relaxed to both sides. The energies of the other sites and tops are r²SCAN's single points at structures that the potential relaxed, and so are too high, and can lie over the converged saddle. The chain's neighbours and jumps are all the potential's, and its sample of places is spread evenly over the potential's ranking.", "lab_check": "This sort of case hasn't been checked against measurements. For H in metallic glasses, the same calculation mostly gave barriers that were too high, by 30 to 80%, and too low a D.", "known_errors": "Six cells with H, O or F were repeated in r²SCAN in four ways: on a 3×3×3 mesh, at 600 eV with more exact PAW files, relaxed on the final settings, and in a second program (our DFT code). The activation energy of diffusion moved by at most 0.08 eV or 6%, and the solution energy by at most 0.03 eV or 14% for H, and 0.11 eV or 3% for O and F. The search can err by more. A harder map, from another seed, changed neither energy in three cells with H. In six with O or F it left the solution energy alone, and changed the activation energy by −7 to +3%, or once by −13% through a fall of the glass's own. In three with Cl it moved the solution energy by −0.9 to +0.2 eV (up to 70%), and the activation energy by −8 to +39%. Relaxing four more sites in DFT gave a lower total energy in 2 of 12 cells with O or F, by 8 and 24% of the activation energy, perhaps through falls of the glass's own. No other guest had these tests. They came before a further search, with the guest in each host atom's place, which a cell names if it had it. Between the cells of one glass, the activation energy of diffusion has a standard deviation of about 15%. The solution energy's is 0.06 eV for H in alloys and 0.2 eV in nitrides and carbides (of a typical 0.4 eV), 0.2 to 0.3 eV for N, O and F (about 10%), 0.3 to 0.4 eV for B, C and Cl (35 to 50%), and 0.2, 0.45 and 0.7 eV for He, S and Ar (about 20%). Br's is 0.7 eV, as large as its typical value. A smaller difference between two hosts may be chance.", "the_host": {"cells": "3 periodic cells with no surface, chosen from four or five for a low energy and no strong Bragg peak, though so small a cell can be partly ordered or demixed. Learned potentials quenched them from the melt (NEP89, under 1 GPa, at about 1 and 20 K/ps). The learned PET-MAD-S 1.6 annealed each briefly and kept whichever of 530 or more local disturbances, swaps of unlike atoms among them, lowered it, and r²SCAN relaxed it to about zero stress, in our DFT code, which also gave its density and modulus. Such a glass can still settle further, and a deposited film can be more porous, less pure or crystalline.", "atoms_in_a_cell": {"Ni": 40, "Ti": 60}, "density_g_cm3": 6.07, "rough_bulk_modulus_GPa": 150.0}, "definitions": "The guest is one added, neutral atom in a cell of fixed size. No atom is taken out, so a slow reaction with the film could end lower. Its solution energy is that of the lowest site found, over the glass and one atom's share of triplet O₂ gas, in the same method. The activation energy of permeation is that of the highest saddle on the lowest chain of hops found that repeats without end, in whichever direction is easiest, from the same zero, and can be negative. That of diffusion is the difference of the two. Both are for a dilute guest that has found the lowest site, with no pores, surfaces or other guests, and none of the three includes vibrations. A chain restores the glass once in each period, so any easier way that leaves it changed, as by trading places with its atoms, is missed. Sites at which the potential shows that the glass has had a fall of its own aren't used. Where DFT still finds that the glass's moves at the site or the saddle lower it without the guest, that energy counts from the lower glass. The guest's own damage can hide such a fall, and none is taken out of the total energies of the chain and the other places. Vibrations are the guest's own, harmonic, with the host held, and at the saddle the two highest count. All three can be real there, since the unstable mode also moves the host. A zero-point term is to be added to its energy. D can be off by several orders of magnitude, and by most when cold. It's the chain's mean squared jump times the quantum harmonic rate from the lowest site over the highest saddle, with no tunnelling, no other sites filled and no other saddles. Its mean over the cells is geometric. A partial volume comes from the rise in pressure and the host's rough bulk modulus, and so does the estimated change at a relaxed volume, which isn't included in any value. Neighbours are at most 15% farther than the nearest atom, or 28% once each distance is divided by the sum of the two covalent radii. atoms_near gives the x, y and z from the guest, in Å, of the atoms within 3.4 Å. Charges are Bader's.", "means_over_the_cells": {"solution_energy_eV": {"r²SCAN": -5.88, "PBEsol": -5.74, "RPBE": -4.95}, "activation_energy_of_permeation_eV": {"r²SCAN": -3.64, "PBEsol": -3.53, "RPBE": -3.01}, "activation_energy_of_diffusion_eV": {"r²SCAN": 2.24, "PBEsol": 2.21, "RPBE": 1.94}, "zero-point_terms_eV": {"r²SCAN": {"solution_energy": 0.03, "activation_energy_of_permeation": 0.01, "activation_energy_of_diffusion": -0.02}}, "log10_of_D_in_m²_per_s": {"25 °C": {"r²SCAN": -44.4, "PBEsol": -43.9, "RPBE": -39.4, "spread": 5.0}, "100 °C": {"r²SCAN": -36.8, "PBEsol": -36.4, "RPBE": -32.8, "spread": 4.0}, "400 °C": {"r²SCAN": -23.3, "PBEsol": -23.1, "RPBE": -21.1, "spread": 2.2}}, "log10_of_the_ideal_gas's_pressure_in_bar_that_half_fills_the_lowest_site": {"25 °C": {"r²SCAN": -188.9, "PBEsol": -184.3, "RPBE": -157.5, "spread": 31.4}, "100 °C": {"r²SCAN": -149.0, "PBEsol": -145.4, "RPBE": -123.9, "spread": 25.1}, "400 °C": {"r²SCAN": -78.5, "PBEsol": -76.4, "RPBE": -64.6, "spread": 13.9}}}, "methods_agree_on_the_sign_of": {"solution_energy": true, "activation_energy_of_permeation": true}, "methods'_spread_as_a_%_of_the_activation_energy_of_diffusion": 13, "by_cell": {"cell 1": {"search": "On the potential, 220 starts, 100 shakes of the lower sites and 239 rough paths gave sites at 137 places over 1 Å apart, and 32 saddles. No saddles were found to join 12 of the paths that were refined, which count by their highest points. In its further search for the lowest site, 1005 starts had the guest in a host atom's place, and that atom in a hole beside it.", "solution_energy_eV": {"r²SCAN": -5.84, "PBEsol": -5.71, "RPBE": -4.91}, "activation_energy_of_permeation_eV": {"r²SCAN": -3.85, "PBEsol": -3.8, "RPBE": -3.17}, "activation_energy_of_diffusion_eV": {"r²SCAN": 1.99, "PBEsol": 1.91, "RPBE": 1.73}, "r²SCAN": {"lowest_site": {"neighbours_Å": "Ti 2.05, Ti 2.07, Ti 2.08, Ti 2.08, Ti 2.20, Ti 2.22", "charge_e": -1.45, "cell's_moment_μB": {"with_the_guest": 0.87, "glass_alone": 4.65}, "wavenumbers_per_cm": "327, 452, 474", "partial_volume_Å³": 1.8, "estimated_change_at_a_relaxed_volume_eV": -0.01, "host's_largest_move_Å": "Ti 0.15", "without_the_guest": "the glass relaxes back", "atoms_near": "Ti 1.79 0.13 -0.99; Ti -0.64 1.73 -0.93; Ti -1.90 -0.22 0.83; Ti 0.45 -1.79 0.96; Ti 0.73 1.15 1.73; Ti -0.83 -1.00 -1.80; Ni -1.43 2.39 1.23; Ni 1.36 2.89 -0.23; Ni -1.20 0.37 3.10; Ni 0.31 1.21 -3.13"}, "highest_saddle": {"neighbours_Å": "Ti 1.93, Ni 1.96, Ti 1.97, Ti 2.08", "charge_e": -1.33, "cell's_moment_μB": {"with_the_guest": 4.69, "glass_alone": 4.65}, "wavenumbers_per_cm": "123i, 415, 563", "partial_volume_Å³": 4.8, "estimated_change_at_a_relaxed_volume_eV": -0.02, "host's_largest_move_Å": "Ni 0.71", "without_the_guest": "the glass relaxes to another state, at +0.13 eV on the searches' settings", "atoms_near": "Ti 1.37 -1.10 -0.80; Ni 1.29 1.08 1.01; Ti -1.35 0.44 1.36; Ti -1.31 -0.07 -1.62; Ti 0.54 2.07 -1.36; Ti -0.26 -2.15 1.50; Ni -1.65 -2.20 -0.54; Ni 0.62 -0.05 -3.26; Ni -3.35 -0.45 -0.18; Ni 3.00 1.44 -0.68"}, "total_energies_over_the_lowest_site's_on_the_searches'_settings_eV": {"an_even_sample_of_the_places": [["1 Ni, 5 Ti", 1.05], ["5 Ti", 1.16], ["4 Ti", 1.56], ["1 Ni, 4 Ti", 1.63], ["1 Ni, 4 Ti", 1.81], ["1 Ni, 4 Ti", 2.04], ["1 Ni, 4 Ti", 2.12], ["2 Ni, 3 Ti", 2.35], ["1 Ni, 4 Ti", 2.75], ["2 Ni, 3 Ti", 2.89]], "one_period_of_the_chain": [{"from": "1 Ni, 5 Ti", "site_eV": 0.81, "jump_Å": 2.8, "through": "1 Ni, 3 Ti", "converged_saddle_eV": 1.96}, {"from": "1 Ni, 4 Ti", "site_eV": 1.2, "jump_Å": 0.9, "through": "1 Ni, 4 Ti", "top_eV": 1.2}, {"from": "4 Ti", "site_eV": 1.27, "jump_Å": 1.6, "through": "4 Ti", "top_eV": 1.55}, {"from": "4 Ti", "site_eV": 1.24, "jump_Å": 0.7, "saddle": "none on the potential"}, {"from": "5 Ti", "site_eV": 1.01, "jump_Å": 2.2, "through": "3 Ti", "rough_path's_top_eV": 1.8}, {"from": "5 Ti", "site_eV": 0.8, "jump_Å": 2.2, "through": "4 Ti", "top_eV": 1.65}, {"from": "6 Ti", "site_eV": 0.37, "jump_Å": 1.3, "through": "4 Ti", "top_eV": 1.63}, {"from": "5 Ti", "site_eV": 1.39, "jump_Å": 1.2, "through": "4 Ti", "top_eV": 1.55}, {"from": "5 Ti", "site_eV": 0.83, "jump_Å": 3.2, "through": "3 Ti", "rough_path's_top_eV": 1.75}, {"from": "6 Ti", "site_eV": 0.24, "jump_Å": 1.3, "saddle": "none on the potential"}, {"from": "5 Ti", "site_eV": 0.97, "jump_Å": 2.4, "through": "4 Ti", "rough_path's_top_eV": 1.04}]}}}, "cell 2": {"search": "On the potential, 220 starts, 100 shakes of the lower sites and 489 rough paths gave sites at 139 places over 1 Å apart, and 47 saddles. No saddles were found to join 15 of the paths that were refined, which count by their highest points. In its further search for the lowest site, 1019 starts had the guest in a host atom's place, and that atom in a hole beside it.", "solution_energy_eV": {"r²SCAN": -5.87, "PBEsol": -5.72, "RPBE": -4.92}, "activation_energy_of_permeation_eV": {"r²SCAN": -3.55, "PBEsol": -3.46, "RPBE": -2.97}, "activation_energy_of_diffusion_eV": {"r²SCAN": 2.32, "PBEsol": 2.27, "RPBE": 1.96}, "r²SCAN": {"lowest_site": {"neighbours_Å": "Ti 2.09, Ti 2.09, Ti 2.12, Ti 2.13, Ti 2.14, Ti 2.17", "charge_e": -1.45, "cell's_moment_μB": {"with_the_guest": 3.41, "glass_alone": 3.69}, "wavenumbers_per_cm": "381, 407, 440", "partial_volume_Å³": 1.5, "estimated_change_at_a_relaxed_volume_eV": 0.0, "host's_largest_move_Å": "Ti 0.22", "without_the_guest": "the glass relaxes back", "atoms_near": "Ti 0.44 0.24 2.03; Ti -0.24 -0.52 -2.01; Ti -1.94 -0.74 0.44; Ti 0.88 -1.92 0.25; Ti 1.90 0.90 -0.43; Ti -1.03 1.90 -0.12; Ni 0.33 2.08 -2.17; Ni -0.92 -1.73 2.53; Ni 1.88 -1.73 -2.04; Ni 2.77 -0.72 1.62; Ni -1.79 -2.44 -1.50"}, "highest_saddle": {"neighbours_Å": "Ti 1.88, Ti 1.94, Ti 1.97, Ni 2.17", "charge_e": -1.32, "cell's_moment_μB": {"with_the_guest": 2.77, "glass_alone": 3.69}, "wavenumbers_per_cm": "194i, 480, 542", "partial_volume_Å³": 7.9, "estimated_change_at_a_relaxed_volume_eV": -0.04, "host's_largest_move_Å": "Ti 0.32", "without_the_guest": "the glass relaxes back", "atoms_near": "Ti 1.38 0.39 1.22; Ti -0.16 1.31 -1.42; Ti -1.33 -1.40 0.42; Ni 0.29 -1.49 -1.54; Ti -1.33 1.53 1.50; Ni -2.76 0.54 -0.47; Ti 2.32 -0.39 -1.77; Ni -0.11 -0.51 2.98; Ti 1.93 -2.54 0.36; Ni 2.08 2.32 -0.91; Ti -1.96 -0.94 -2.51"}, "total_energies_over_the_lowest_site's_on_the_searches'_settings_eV": {"an_even_sample_of_the_places": [["5 Ti", 1.03], ["6 Ti", 1.3], ["5 Ti", 1.59], ["1 Ni, 5 Ti", 1.71], ["5 Ti", 2.19], ["1 Ni, 4 Ti", 2.14], ["1 Ni, 4 Ti", 2.27], ["1 Ni, 3 Ti", 2.35], ["1 Ni, 4 Ti", 2.65], ["2 Ni, 3 Ti", 3.1]], "one_period_of_the_chain": [{"from": "1 Ni, 5 Ti", "site_eV": 1.48, "jump_Å": 1.8, "through": "1 Ni, 3 Ti", "converged_saddle_eV": 2.32}, {"from": "4 Ti", "site_eV": 1.42, "jump_Å": 1.1, "through": "4 Ti", "top_eV": 1.73}, {"from": "4 Ti", "site_eV": 1.64, "jump_Å": 1.8, "through": "4 Ti", "top_eV": 1.58}, {"from": "6 Ti", "site_eV": 0.15, "jump_Å": 0.0, "through": "6 Ti", "top_eV": 0.24}, {"from": "6 Ti", "site_eV": 0.31, "jump_Å": 1.8, "through": "1 Ni, 4 Ti", "top_eV": 1.89}, {"from": "4 Ti", "site_eV": 1.64, "jump_Å": 1.9, "through": "4 Ti", "top_eV": 1.99}, {"from": "5 Ti", "site_eV": 1.52, "jump_Å": 1.3, "through": "4 Ti", "top_eV": 2.39}, {"from": "5 Ti", "site_eV": 2.19, "jump_Å": 1.3, "through": "4 Ti", "rough_path's_top_eV": 2.15}, {"from": "6 Ti", "site_eV": 0.06, "jump_Å": 1.4, "through": "5 Ti", "top_eV": 1.87}, {"from": "4 Ti", "site_eV": 1.9, "jump_Å": 1.7, "through": "4 Ti", "rough_path's_top_eV": 2.21}, {"from": "1 Ni, 4 Ti", "site_eV": 1.87, "jump_Å": 0.3, "through": "4 Ti", "top_eV": 2.04}, {"from": "4 Ti", "site_eV": 2.14, "jump_Å": 1.8, "through": "1 Ni, 3 Ti", "top_eV": 2.22}]}}}, "cell 3": {"search": "On the potential, 220 starts, 100 shakes of the lower sites and 518 rough paths gave sites at 144 places over 1 Å apart, and 48 saddles. No saddles were found to join 10 of the paths that were refined, which count by their highest points. In its further search for the lowest site, 1024 starts had the guest in a host atom's place, and that atom in a hole beside it.", "solution_energy_eV": {"r²SCAN": -5.92, "PBEsol": -5.79, "RPBE": -5.02}, "activation_energy_of_permeation_eV": {"r²SCAN": -3.51, "PBEsol": -3.34, "RPBE": -2.89}, "activation_energy_of_diffusion_eV": {"r²SCAN": 2.41, "PBEsol": 2.46, "RPBE": 2.13}, "r²SCAN": {"lowest_site": {"neighbours_Å": "Ti 1.99, Ti 2.07, Ti 2.07, Ti 2.11, Ti 2.14, Ti 2.19", "charge_e": -1.48, "cell's_moment_μB": {"with_the_guest": 4.61, "glass_alone": 3.46}, "wavenumbers_per_cm": "389, 463, 536", "partial_volume_Å³": 2.7, "estimated_change_at_a_relaxed_volume_eV": -0.01, "host's_largest_move_Å": "Ti 0.38", "without_the_guest": "the glass relaxes back", "atoms_near": "Ti 1.62 -1.11 -0.37; Ti -1.72 1.04 0.48; Ti 1.03 1.43 -1.08; Ti -0.91 -1.64 0.96; Ti 0.77 0.70 1.87; Ti -0.76 -0.88 -1.86; Ni -2.28 1.60 -1.71"}, "highest_saddle": {"neighbours_Å": "Ti 1.90, Ni 1.97, Ti 1.99, Ti 2.07", "charge_e": -1.3, "cell's_moment_μB": {"with_the_guest": 2.88, "glass_alone": 3.46}, "wavenumbers_per_cm": "123i, 400, 562", "partial_volume_Å³": 9.8, "estimated_change_at_a_relaxed_volume_eV": -0.06, "host's_largest_move_Å": "Ni 0.43", "without_the_guest": "the glass relaxes back", "atoms_near": "Ti 0.09 -1.39 -1.29; Ni 0.65 0.93 1.61; Ti -1.34 -0.90 1.17; Ti 0.27 1.86 -0.88; Ni -2.05 1.40 -0.02; Ti 1.61 -1.64 1.48; Ti -2.72 -0.67 -1.26; Ti 3.03 0.86 0.67; Ni 1.50 -0.20 -2.90"}, "total_energies_over_the_lowest_site's_on_the_searches'_settings_eV": {"an_even_sample_of_the_places": [["5 Ti", 0.72], ["5 Ti", 1.1], ["1 Ni, 5 Ti", 1.32], ["2 Ni, 4 Ti", 1.56], ["1 Ni, 4 Ti", 1.84], ["1 Ni, 4 Ti", 2.0], ["1 Ni, 4 Ti", 2.42], ["2 Ni, 4 Ti", 2.67], ["2 Ni, 4 Ti", 2.89], ["2 Ni, 3 Ti", 3.32]], "one_period_of_the_chain": [{"from": "1 Ni, 4 Ti", "site_eV": 2.11, "jump_Å": 2.3, "through": "1 Ni, 3 Ti", "converged_saddle_eV": 2.42}, {"from": "1 Ni, 4 Ti", "site_eV": 1.8, "jump_Å": 0.3, "saddle": "none on the potential"}, {"from": "1 Ni, 5 Ti", "site_eV": 1.75, "jump_Å": 1.5, "through": "1 Ni, 4 Ti", "top_eV": 1.81}, {"from": "6 Ti", "site_eV": 0.41, "jump_Å": 1.8, "through": "4 Ti", "top_eV": 1.22}, {"from": "5 Ti", "site_eV": 0.93, "jump_Å": 1.3, "through": "4 Ti", "top_eV": 1.26}, {"from": "5 Ti", "site_eV": 0.93, "jump_Å": 0.8, "through": "5 Ti", "top_eV": 1.46}, {"from": "6 Ti", "site_eV": 1.48, "jump_Å": 1.7, "through": "4 Ti", "top_eV": 1.67}, {"from": "6 Ti", "site_eV": 0.06, "jump_Å": 1.5, "through": "4 Ti", "top_eV": 1.39}, {"from": "5 Ti", "site_eV": 0.96, "jump_Å": 1.2, "through": "4 Ti", "rough_path's_top_eV": 1.36}, {"from": "6 Ti", "site_eV": 0.58, "jump_Å": 1.3, "through": "4 Ti", "top_eV": 1.65}, {"from": "5 Ti", "site_eV": 1.4, "jump_Å": 0.5, "saddle": "none on the potential"}, {"from": "4 Ti", "site_eV": 1.58, "jump_Å": 1.5, "through": "4 Ti", "top_eV": 1.59}, {"from": "1 Ni, 4 Ti", "site_eV": 1.33, "jump_Å": 1.0, "through": "4 Ti", "top_eV": 1.77}, {"from": "5 Ti", "site_eV": 1.74, "jump_Å": 1.5, "through": "4 Ti", "top_eV": 1.71}, {"from": "6 Ti", "site_eV": 1.04, "jump_Å": 1.5, "through": "5 Ti", "top_eV": 1.12}, {"from": "5 Ti", "site_eV": 0.8, "jump_Å": 1.8, "through": "5 Ti", "rough_path's_top_eV": 1.13}, {"from": "5 Ti", "site_eV": 1.14, "jump_Å": 1.9, "through": "4 Ti", "top_eV": 2.27}, {"from": "2 Ni, 4 Ti", "site_eV": 1.96, "jump_Å": 1.0, "through": "1 Ni, 3 Ti", "top_eV": 2.29}, {"from": "1 Ni, 4 Ti", "site_eV": 2.06, "jump_Å": 1.7, "through": "1 Ni, 4 Ti", "top_eV": 2.19}, {"from": "1 Ni, 5 Ti", "site_eV": 0.99, "jump_Å": 2.0, "through": "4 Ti", "top_eV": 2.09}, {"from": "4 Ti", "site_eV": 1.64, "jump_Å": 1.9, "through": "4 Ti", "top_eV": 2.5}, {"from": "1 Ni, 4 Ti", "site_eV": 1.84, "jump_Å": 0.9, "through": "1 Ni, 4 Ti", "top_eV": 2.06}]}}}}, "run_times": ["r²SCAN relaxation of the glass alone, in VASP, 3 runs (100 atoms): 1,021 to 1,154 s each on 16 vCPUs (Intel Xeon).", "a map of the guest's sites and hops on the learned potential PET-MAD-S 1.6, 3 runs (101 atoms): 4,059 to 5,402 s each on 32 vCPUs (AMD EPYC, Intel Xeon).", "r²SCAN single points, relaxations and vibrations at the guest's sites, in VASP, 6 runs (101 atoms): 932 to 8,728 s each on 32 vCPUs (AMD EPYC, Intel Xeon).", "final r²SCAN single point without spin, in VASP, 9 runs (100 to 101 atoms): 1,129 to 3,053 s each on 32 vCPUs (AMD EPYC, Intel Xeon).", "final r²SCAN single point with spin, in VASP, 9 runs (100 to 101 atoms): 4,169 to 9,640 s each on 32 vCPUs (AMD EPYC, Intel Xeon).", "r²SCAN single points with and without spin, in VASP, 6 runs (101 atoms): 1,035 to 2,496 s each on 16 vCPUs (AMD EPYC, Intel Xeon).", "final PBEsol single point without spin, in VASP, 9 runs (100 to 101 atoms): 442 to 612 s each on 32 vCPUs (AMD EPYC, Intel Xeon).", "final RPBE single point without spin, in VASP, 9 runs (100 to 101 atoms): 603 to 1,241 s each on 32 vCPUs (AMD EPYC, Intel Xeon).", "r²SCAN relaxation of the glass with its guest taken out, in VASP, 9 runs (100 atoms): 1,095 to 2,171 s each on 16 vCPUs (AMD EPYC, Intel Xeon).", "r²SCAN single points, saddles and vibrations along the guest's chains of hops, in VASP, 3 runs (101 atoms): 17,356 to 34,255 s each on 32 vCPUs (AMD EPYC).", "the guest in the host's atoms' places, on the learned potential PET-MAD-S 1.6, 3 runs (101 atoms): 1,626 to 2,316 s each on 32 vCPUs (AMD EPYC, Intel Xeon).", "r²SCAN single points of the guest's gas or crystal, in VASP (2 atoms): 526 s on 16 vCPUs (AMD EPYC).", "PBEsol single points of the guest's gas or crystal, in VASP (2 atoms): 488 s on 16 vCPUs (AMD EPYC).", "RPBE single points of the guest's gas or crystal, in VASP (2 atoms): 416 s on 16 vCPUs (AMD EPYC)."]}